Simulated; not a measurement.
{"formula": "Sc5CoCu4", "space_group": "P4/mmm", "property": "electric field gradients and quadrupole couplings", "method": {"name": "r²SCAN", "program": "dft", "known_error": "In our tests on 74 crystals, none a known magnet or with a U, 83 quadrupole couplings lay typically 10% from the measured ones, but small ones can be far off, and in four salts with nearly degenerate d orbitals Fe's Mössbauer splittings were mostly 1.6 to 3 times too large."}, "notes": ["The gradients are for atoms at rest. Vzz is the tensor's principal value of largest size. A coupling is the size of eQVzz/h, for the isotope's tabulated quadrupole moment Q (Stone, IAEA, INDC(NDS)-0833, 2021). A site's number counts its element's sites in the structure's order.", "The gradients are those of the magnetic state, whose order, uneven filling of the orbitals or slight distortion can give a site a gradient or an asymmetry that the structure's symmetry forbids. Where it makes a site's atoms differ, the largest is given. An NQR line leaves out the hyperfine field of that order, which would split it.", "The remaining notes are on the crystal's structure and ground state.", "r²SCAN puts the magnetic metals Cr, Fe and Co too low in energy beside many of their compounds, so one that has been made can seem unstable, most of all where that element is among its competing phases.", "r²SCAN can give a metal moments that are too large, or that the real one lacks, and can choose the wrong order."], "caution": "Some of these results are doubtful; see the notes after them.", "values": {"sites": {"Sc1": {"Vzz_1e21_V_per_m2": null}, "Sc2": {"Vzz_1e21_V_per_m2": -0.35, "asymmetry": 0.0, "isotope": "45Sc", "quadrupole_coupling_size_MHz": 1.87, "highest_NQR_line_MHz": 0.4}, "Sc3": {"Vzz_1e21_V_per_m2": 0.29, "asymmetry": 0.0, "isotope": "45Sc", "quadrupole_coupling_size_MHz": 1.55, "highest_NQR_line_MHz": 0.332}, "Co": {"Vzz_1e21_V_per_m2": 0.33, "asymmetry": 0.0, "isotope": "59Co", "quadrupole_coupling_size_MHz": 3.38, "highest_NQR_line_MHz": 0.724}, "Cu1": {"Vzz_1e21_V_per_m2": -0.02}, "Cu2": {"Vzz_1e21_V_per_m2": -1.0, "asymmetry": 0.0, "Vzz_axis": "along c", "isotope": "63Cu", "quadrupole_coupling_size_MHz": 5.3, "highest_NQR_line_MHz": 2.65}}}, "structure": {"cell": {"a": 3.212, "c": 16.18}, "sites": [["Sc", "1a", 0, 0, 0], ["Sc", "2g", 0, 0, 0.2015], ["Sc", "2g", 0, 0, 0.4056], ["Co", "1d", 0.5, 0.5, 0.5], ["Cu", "2h", 0.5, 0.5, 0.1002], ["Cu", "2h", 0.5, 0.5, 0.3035]], "relaxed_in": "r²SCAN", "starting_structure": "a calculated one from the Alexandria database"}, "ground_state": {"method": "r²SCAN", "program": "dft", "energy_above_hull_meV_per_atom": 1, "magnetic_order": "antiferromagnetic"}, "notes_on_the_results": {"notes": ["In 10²¹ V/m², Vzz comes out as −0.07 (asymmetry 0.00) at Sc1. That isn't given as a value, since it changes much with the k-points.", "At Cu1, a coarser mesh of k-points changes the gradient by 97%.", "At Cu2, a coarser mesh of k-points changes the gradient by 6%.", "By Löwdin's projections, Cu1's d orbitals hold 9.68 electrons, and dxy + dx²−y² − (dxz + dyz)/2 − dz² is 0.00, with z along the axis of Vzz; Cu2's d orbitals hold 9.69 electrons, and dxy + dx²−y² − (dxz + dyz)/2 − dz² is 0.00, with z along the axis of Vzz. These counts move charge from anions to cations, so they compare only between sites with like neighbours, and to about 0.03 electron. A positive imbalance makes Vzz more positive, but uneven p orbitals, which aren't counted, often outweigh it.", "At Sc2, Sc3 and Co, a coarser mesh of k-points may change the gradient by up to a quarter, or by 0.04 × 10²¹ V/m² where it is small.", "At Cu1 the asymmetry comes out as 0.00, with Vzz along c, and 63Cu's coupling and highest NQR line as 0.093 and 0.046 MHz. Only Vzz is given as a value, and it shows only that the gradient is near zero, since in a metal so small a one may be mostly the k-mesh's noise."]}, "run_times": {"this_property": ["r²SCAN single point with electric field gradients, 2 runs (20 atoms, spin-polarised): 44 s (256 k-points) and 83 s (578 k-points) on 16 vCPUs (AMD EPYC).", "r²SCAN single point (20 atoms, 256 k-points, spin-polarised): 62 s on 16 vCPUs (AMD EPYC).", "Together these used 50 vCPU-minutes."]}}